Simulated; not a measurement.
{"formula": "Ca7SCl12", "space_group": "R-3", "property": "refractive index and optical absorption", "method": {"name": "r²SCAN+rVV10 by independent particles, moved to HSE06's gap, without excitons, local fields, phonons or spin–orbit coupling", "program": "dft", "known_error": "In our tests on 54 crystals with direct gaps over 1.2 eV, it missed the refractive index measured below the gap by 3% on average, while Abbe numbers were about a quarter too high, and absorption near the edge was often only half the measured."}, "notes": ["The onsets share the error of HSE06's gap. In our tests on 19 crystals other than halides to which it gave over 6 eV, HSE06 missed the measured gap, mostly an edge of absorption, by 0.65 eV on average, and was usually too narrow.", "Coordinates of k are in the reciprocal axes of the conventional cell.", "The remaining notes are on the crystal's structure and ground state.", "The gap of a halide in r²SCAN+rVV10 is typically 25 to 35% too narrow, by our tests."], "values": {"refractive_index_at_long_wavelengths": 1.68, "electronic_permittivity": 2.81, "refractive_index_at_589_nm": 1.7, "refractive_index_at_589_nm_by_polarisation": {"across c": 1.7, "along c": 1.71}, "birefringence_at_long_wavelengths": 0.008, "birefringence_at_589_nm": 0.008, "abbe_number": 41, "onset_of_direct_absorption_at_1_per_μm_eV": 6.1, "onset_above_band_gap_eV": 0.03, "onset_of_direct_absorption_at_10_per_μm_eV": 6.25, "direct_absorption_at_589_nm_per_μm": 0, "efficiency_of_an_ideal_solar_cell_0.5_μm_thick_by_direct_absorption_percent": 0.0}, "structure": {"cell": {"a": 14.154, "c": 9.823}, "sites": [["Ca", "3a", 0, 0, 0], ["Ca", "18f", 0.0398, 0.1816, 0.3314], ["S", "3b", 0, 0, 0.5], ["Cl", "18f", 0.0304, 0.584, 0.1559], ["Cl", "18f", 0.0394, 0.167, 0.8281]], "relaxed_in": "r²SCAN+rVV10", "starting_structure": "a calculated one from the Alexandria database"}, "ground_state": {"method": "r²SCAN+rVV10", "program": "dft", "energy_above_hull_meV_per_atom": 41, "magnetic_order": "none"}, "notes_on_the_results": {"notes": ["Every transition is moved up by 0.89 eV, which makes the least direct gap 6.09 eV, as in HSE06. The band gap in HSE06 is 6.06 eV, and without phonons nothing is absorbed between the two.", "The transition across r²SCAN+rVV10's least direct gap, at the zone-boundary point k = (0.5, 0.5, 0), is weak: its Kane energy 2|p|²/m is 0.53 eV, as a mean over polarisations (0.72 across c and 0.16 along c). The first transition at that point whose mean Kane energy is 1 eV or more lies 1.25 eV higher.", "The polarisations' onsets lie close together: their spread, from where one reaches 1 per μm to where all do, is 0.07 eV.", "Up to 13 eV, the mean ε₂, smoothed by 0.1 eV, has peaks of 1.5 at 6.5 eV, 4.2 at 8.1 eV and 4.2 at 10.0 eV."]}, "run_times": {"this_property": ["HSE06 single point with band energies (20 atoms, 3×3×3 k-mesh, bands at 3 k-points): 33 s on 16 vCPUs (Intel Xeon).", "r²SCAN+rVV10 single point with independent-particle optics (20 atoms, 28 k-points, 216 bands, k·p interpolation between the k-points): 69 s on 4 vCPUs (AMD EPYC).", "r²SCAN+rVV10 single point with independent-particle optics (20 atoms, 28 k-points, 1 k-point for the optics, 91 empty bands): 29 s on 4 vCPUs (AMD EPYC).", "Together these used 15 vCPU-minutes."]}}